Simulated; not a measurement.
{"formula": "Bi6Zn2Ru8O27", "space_group": "C2", "property": "relaxed structure and formation energy", "method": {"name": "r²SCAN", "program": "dft", "known_error": "On oxides and halides in our tests, it missed measured formation enthalpies by 0.07 eV per atom and volumes by 1% on average. Its competing phases and elements may have used any of our builds. Put on one zero, their energies agreed within 0.13 meV per atom in nine of ten, but about one magnetic run in fifty ended in another state."}, "notes": ["The values with spin–orbit coupling rest on a further run, with no atom moved and the spins started along c. All the others leave it out. In our tests on four compounds of Pb, formation energies lay 0.12 eV per atom below measured enthalpies on average without the coupling, and 0.03 below with it.", "The hull is built from a list of measured and predicted phases of these elements, in the same method. Most of those were relaxed by a learned potential and then loosely by DFT, which in a few left the potential's cell as it was.", "In our tests the cohesive energies of 22 transition metals missed by 0.4 eV per atom on average, and a compound carries its elements' errors in proportion.", "Without spin–orbit coupling, which lowers free atoms of Tl, Pb, Bi and Po, the cohesive energy is too high.", "A label such as Bi1 counts that element's sites, in the structure's order.", "Our list of phases has no other structure of this formula, so none was compared.", "The relaxed crystal is itself among the listed phases, one from the Materials Project.", "Without a U, r²SCAN can turn an insulating oxide or halide with moments into a metal.", "The magnetic orders were compared without spin–orbit coupling, which is strong on Ru, and can change which is lowest.", "r²SCAN can give a metal moments that are too large, or that the real one lacks, and can choose the wrong order."], "caution": "Some of these results are doubtful; see the notes after them.", "structure": {"cell": {"a": 10.271, "b": 10.166, "c": 10.261, "beta": 90.21}, "sites": [["Bi", "4c", 0.1292, 0.0015, 0.8751], ["Bi", "4c", 0.1441, 0.5, 0.3993], ["Bi", "4c", 0.1297, 0.2455, 0.1409], ["Zn", "4c", 0.0823, 0.7747, 0.6513], ["Ru", "4c", 0.1241, 0.502, 0.8723], ["Ru", "4c", 0.1214, 0.2481, 0.6299], ["Ru", "4c", 0.1258, 0.7482, 0.1228], ["Ru", "4c", 0.1258, -0.0055, 0.3715], ["O", "2a", 0, 0.1281, 0], ["O", "2a", 0, 0.4407, 0], ["O", "2a", 0, 0.8267, 0], ["O", "2b", 0, 0.3194, 0.5], ["O", "2b", 0, 0.8765, 0.5], ["O", "4c", 0.0006, 0.1206, 0.711], ["O", "4c", -0.0125, 0.6392, 0.2123], ["O", "4c", 0.045, 0.3707, 0.7529], ["O", "4c", 0.0508, 0.8792, 0.2426], ["O", "4c", 0.1884, 0.1088, 0.514], ["O", "4c", 0.2053, 0.6242, 0.9976], ["O", "4c", 0.241, 0.0795, 0.2494], ["O", "4c", 0.2372, 0.3815, 0.5571], ["O", "4c", 0.2402, 0.8699, 0.7135], ["O", "4c", 0.2494, 0.662, 0.248], ["O", "4c", 0.2471, 0.3722, 0.9472]], "relaxed_in": "r²SCAN", "before_relaxation": {"source": "a calculated one from the Materials Project", "space_group": "C2", "cell": {"a": 10.3, "b": 10.29, "c": 10.318, "beta": 90.66}, "sites": [["Bi", "4c", 0.1233, 0, 0.8696], ["Bi", "4c", 0.1244, 0.5173, 0.381], ["Bi", "4c", 0.1296, 0.2513, 0.1368], ["Zn", "4c", 0.097, 0.787, 0.6235], ["Ru", "4c", 0.1239, 0.5047, 0.8749], ["Ru", "4c", 0.1246, 0.255, 0.6247], ["Ru", "4c", 0.1252, 0.7529, 0.1248], ["Ru", "4c", 0.129, 0.0046, 0.3728], ["O", "2a", 0, 0.1285, 0], ["O", "2a", 0, 0.4351, 0], ["O", "2a", 0, 0.8334, 0], ["O", "2b", 0, 0.327, 0.5], ["O", "2b", 0, 0.914, 0.5], ["O", "4c", 0.0009, 0.1286, 0.7103], ["O", "4c", 0.0018, 0.6286, 0.2117], ["O", "4c", 0.0395, 0.3789, 0.749], ["O", "4c", 0.0403, 0.8798, 0.2493], ["O", "4c", 0.1978, 0.122, 0.5074], ["O", "4c", 0.1988, 0.6315, 0.9984], ["O", "4c", 0.2423, 0.0822, 0.2432], ["O", "4c", 0.2431, 0.3838, 0.5642], ["O", "4c", 0.2445, 0.8763, 0.7166], ["O", "4c", 0.248, 0.6671, 0.2512], ["O", "4c", 0.2492, 0.3778, 0.9458]]}}, "values": {"formation_energy_eV_per_atom": -1.222, "energy_above_hull_meV_per_atom": 44, "cohesive_energy_eV_per_atom": 4.56, "band_gap_eV": 0.0, "states_at_fermi_level_per_eV_per_atom": 0.13, "unenhanced_sommerfeld_coefficient_mJ_per_K2_per_mol_of_atoms": 0.31, "density_g_per_cm3": 8.14, "volume_Å3_per_atom": 12.46, "magnetic_order": "ferrimagnetic", "kind_of_order_is_decided_in_this_method": true, "net_moment_μB_per_formula_unit": 0.04, "formation_energy_with_spin_orbit_eV_per_atom": -1.163, "band_gap_with_spin_orbit_eV": 0.0, "states_at_fermi_level_with_spin_orbit_per_eV_per_atom": 0.16, "dimensions_of_bonding": 3, "is_polar": true, "nearest_neighbours_Å": {"Ru–O": 1.93, "Zn–O": 1.99, "Bi–O": 2.12}, "neighbours": {"Bi1 and Bi3": "8 O at 2.25 to 2.79 Å", "Bi2": "7 O (3 at 2.12 to 2.23 and 4 at 2.51 to 2.87 Å)", "Zn": "4 O (1 at 1.99, 2 at 2.05 and 1 at 2.09 Å) [ZnO₄, all to one side, with angles of 76 to 134°]", "Ru1, Ru2 and Ru3": "6 O at 1.93 to 2.03 Å [RuO₆ octahedron, angles 79 to 104°]", "Ru4": "6 O at 1.93 to 2.20 Å [RuO₆ octahedron, uneven bonds, angles 81 to 103°]", "O1": "4 Bi (2 at 2.25 and 2 at 2.30 Å)", "O2, O3, O4 and O16": "2 Ru at 1.93 to 1.98 Å (132 to 142° apart) and 2 Bi at 2.56 to 2.79 Å", "O5": "2 Zn at 2.05 Å and 2 Ru at 2.20 Å", "O6, O11 and O15": "2 Ru at 1.97 to 2.02 Å (128 to 131° apart) and 2 Bi at 2.39 to 2.54 Å", "O7": "2 Ru at 2.00 and 2.02 Å, 1 Zn at 2.09 Å and 1 Bi at 2.87 Å", "O8": "2 Ru at 1.94 and 1.98 Å (132° apart) and 2 Bi at 2.46 and 2.81 Å", "O9": "2 Ru at 1.93 and 1.97 Å, 1 Zn at 2.05 Å and 1 Bi at 2.53 Å", "O10, O12 and O13": "2 Ru at 1.93 to 2.03 Å (Ru–O–Ru 130 to 139°) and 1 Bi at 2.23 to 2.32 Å", "O14": "1 Zn at 1.99 Å and 3 Bi (1 at 2.12, 1 at 2.37 and 1 at 2.42 Å)"}, "shortest_distances_of_other_pairs_Å": {"Zn–Ru": 3.1, "Bi–Zn": 3.29, "Bi–Ru": 3.33, "Zn–Zn": 3.53, "Ru–Ru": 3.58, "Bi–Bi": 3.6}, "lowest_mixture_of_other_formulas": [{"formula": "RuO2", "space_group": "P4_2/mnm", "share_of_atoms": 0.558, "formation_energy_eV_per_atom": -1.193, "structure_is_from": "the Materials Project"}, {"formula": "Bi2O3", "space_group": "P2_1/c", "share_of_atoms": 0.349, "formation_energy_eV_per_atom": -1.284, "structure_is_from": "the Materials Project"}, {"formula": "ZnO", "space_group": "P6_3mc", "share_of_atoms": 0.093, "formation_energy_eV_per_atom": -1.636, "structure_is_from": "the Materials Project"}], "energy_above_that_mixture_meV_per_atom": 44}, "notes_on_the_results": {"notes": ["DFT reaches this structure both by itself and after a learned potential has taken the relaxation's first steps. No distortion of lower symmetry was looked for, except any that an order of spins or orbitals brings, so the crystal may be unstable against one.", "The states at the Fermi level are averaged over about 0.1 eV. Its bands overlap so little that this average may be what gives it most of them, so they and the Sommerfeld coefficient are only rough.", "Through its 8 O, Bi1 shares edges with 5 Bi, 1 Zn and 6 Ru. Through its 7 O, Bi2 shares edges with 2 Bi and 6 Ru, and corners with 1 Bi and 2 Zn. Through its 8 O, Bi3 shares edges with 5 Bi and 6 Ru, and a corner with 1 Zn. Through its 4 O, Zn shares edges with 1 Bi and 2 Ru, and corners with 3 Bi, 1 Zn (Zn–O–Zn 119°) and 2 Ru. Through its 6 O, each Ru shares edges with 3 to 5 Bi and 0 to 1 Zn, and corners with 0 to 1 Zn and 6 Ru (Ru–O–Ru 114 to 142°).", "The formation energy is relative to rhombohedral Bi, hcp Zn, hcp Ru and O₂ molecules.", "It has no gap, as the valence and conduction bands overlap, by at least 0.07 eV.", "With spin–orbit coupling it has no gap, as the valence and conduction bands, of both spins together, overlap by at least 0.13 eV. Without it there is none, as they overlap by at least 0.07 eV. The two overlaps come from different k-points, so a change in them needn't all be the coupling's."]}, "run_times": {"relaxation_and_ground_state": ["The learned potential PET-MAD, first guess at the structure, which DFT may not use (43 atoms): 23 s on 4 vCPUs (AMD EPYC).", "r²SCAN single point, 78 runs (spin-polarised): from 18 s (43 atoms, 24 k-points) to 11 min (86 atoms, 96 k-points) on 16 vCPUs, summing to 2.6 h.", "r²SCAN single point, 36 runs (spin-polarised): from 5 s (86 atoms, 32 k-points, light settings) to 11 s (86 atoms, 96 k-points) on one H100 GPU, summing to 3.7 min.", "r²SCAN single point, 19 runs (43 atoms, light settings): from 41 s (72 k-points) to 8.0 min (72 k-points, spin-polarised) on 4 vCPUs, summing to 67 min.", "r²SCAN relaxation, 13 runs (spin-polarised): from 56 s (43 atoms, 30 k-points, 8 steps) to 17 min (86 atoms, 36 k-points, 10 steps) on 16 vCPUs, summing to 73 min.", "r²SCAN relaxation, 5 runs (spin-polarised): from 9 s (43 atoms, 72 k-points, 5 steps) to 22 s (86 atoms, 36 k-points, 14 steps) on one H100 GPU, summing to 75 s.", "r²SCAN single point with band energies, 2 runs (43 atoms, 192 k-points, spin-polarised): 10 s (bands at 45 k-points) and 12 s (bands at 149 k-points) on one H100 GPU.", "r²SCAN single point with band energies, 3 runs (43 atoms, 192 k-points, spin-polarised): from 95 s (bands at 9 k-points) to 3.4 min (bands at 30 k-points) on 16 vCPUs (AMD EPYC), summing to 7.3 min.", "r²SCAN single point with density of states (43 atoms, 32 k-points, 256-point k-mesh for the density of states, spin-polarised): 54 s on 16 vCPUs (AMD EPYC).", "r²SCAN+SOC single point with density of states (43 atoms, 32 k-points, 256-point k-mesh for the density of states): 14 s on one H100 GPU.", "r²SCAN+SOC single point with band energies (43 atoms, 32 k-points, bands at 18 k-points): 2.9 min on 16 vCPUs (Intel Xeon).", "Together these used 69 vCPU-hours and 5.5 min of an H100."]}}